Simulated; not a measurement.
{"formula": "BaSr2Al6", "space_group": "P6/mmm", "property": "orbital make-up of the electronic states", "method": {"name": "r²SCAN, with Löwdin's projections of the states", "program": "our DFT code", "known_error": "In our tests on 61 crystals, our DFT code and VASP agreed within 0.05 eV on a centre and 1 point on a share nine times in ten, but another choice of orbitals often changes a share by 10 to 60% of itself, and typically moves a centre by 0.1 eV, or by 0.3 for an early metal's d and 0.7 for a metal's p."}, "notes": ["Our DFT code projects the states on free atoms' orbitals, made orthogonal by Löwdin's method, and our own script averages over energy, so counts and shares are approximate.", "A shell's centre is the mean energy of the middle 80% of its filled states, over all its element's atoms, and its marks are the means around their 10% and 90% points. Its count includes its share of the bonds, so a formally empty shell has one too.", "Energies are from the Fermi level, and states are counted down to −17 eV. A shell may have gaps between its marks, so its centre is a mean and needn't be a level. Weight in a distant band can pull a mark far out, and the centre too.", "Densities of states are of both spins, and are converged to about 5%, except beside narrow peaks and in dips. Those at the Fermi level are averaged over about 0.1 eV, so beside a steep edge they take in its tail.", "The rest of the states lies in shells that aren't named, such as most elements' outer s, or in no orbital, as between the atoms. Most metals' empty p shells aren't projected on, so their neighbours' counts and shares take in part of that weight.", "The empty d shells of Ba and Sr are projected on for the shares, and not for the counts.", "The d shells of Ba and Sr are wide enough to take in part of the neighbours' states, so their weight at the Fermi level can be too high.", "These states are calculated without spin–orbit coupling, which would split Ba 5p."], "values": {"filled_shells": {"Ba 5p": {"electrons_per_atom": 6.0, "centre_eV": -13.48, "lower_mark_eV": -13.5, "upper_mark_eV": -13.1}, "Al 3p": {"electrons_per_atom": 2.6, "centre_eV": -1.72, "lower_mark_eV": -5.1, "upper_mark_eV": -0.3}}, "states_at_the_fermi_level_per_eV_per_atom": 0.48, "mean_states_per_eV_per_atom_in_ranges_from_the_fermi_level": {"−1.5 to 0 eV": 0.71, "−0.3 to 0 eV": 0.59, "0 to 0.3 eV": 0.39, "0 to 1.5 eV": 0.39}, "shares_at_the_fermi_level_percent": {"Al 3p": 65, "Sr 4d": 20, "Ba 5d": 12, "the rest": 4}, "states_at_the_fermi_level_per_eV_per_atom_of_its_element": {"Ba 5d": 0.52, "Sr 4d": 0.42, "Al 3p": 0.47}}, "structure": {"cell": {"a": 7.83, "c": 4.994}, "sites": [["Ba", "1a", 0, 0, 0], ["Sr", "2c", "1/3", "2/3", 0], ["Al", "6k", 0.3357, 0, 0.5]], "relaxed_in": "r²SCAN", "starting_structure": "a calculated one from the Alexandria database"}, "ground_state": {"method": "r²SCAN", "program": "our DFT code", "energy_above_hull_meV_per_atom": 37, "magnetic_order": "none"}, "notes_on_the_results": {"notes": ["Within 1.5 eV of the Fermi level the density of states, per eV and atom and averaged over about 0.1 eV, is highest (0.97) at −0.60 eV. It stays above half of that from −1.33 to −0.03 eV. Within 1.5 eV of the Fermi level it is lowest (0.28) at the upper end of that range."]}, "run_times": {"this_property": ["Our DFT code, r²SCAN single point with density of states, 2 runs (9 atoms, 252 k-points, 1,300-point k-mesh for the density of states): 10 to 13 s each on 16 vCPUs (AMD EPYC).", "Of these, the runs added for the analysis of the shells (methods run: r²SCAN) used 2.7 vCPU-minutes.", "Of these, the runs added for the analysis of the Fermi level (methods run: r²SCAN) used 3.5 vCPU-minutes.", "A calculation may also rest on runs that weren't added for it."]}}